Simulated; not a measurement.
{"formula": "SrPbTi2O6", "space_group": "Amm2", "property": "orbital make-up of the electronic states", "method": {"name": "r²SCAN, with Löwdin's projections of the states", "program": "our DFT code", "known_error": "In our tests on 61 crystals, our DFT code and VASP agreed within 0.05 eV on a centre and 1 point on a share nine times in ten, but another choice of orbitals often changes a share by 10 to 60% of itself, and typically moves a centre by 0.1 eV, or by 0.3 for an early metal's d and 0.7 for a metal's p."}, "notes": ["Our DFT code projects the states on free atoms' orbitals, made orthogonal by Löwdin's method, and our own script averages over energy, so counts and shares are approximate.", "A shell's centre is the mean energy of the middle 80% of its filled states, over all its element's atoms, and its marks are the means around their 10% and 90% points. Its count includes its share of the bonds, so a formally empty shell has one too.", "What a shell has below the lowest energy that is counted, as in the 2s bands of N, O and F, is left out, so its count can be short.", "Energies are from the valence-band top, and states are counted down to −12 eV, or −17 for Pb 6s. A shell may have gaps between its marks, so its centre is a mean and needn't be a level. Weight in a distant band can pull a mark far out, and the centre too.", "The shares of the highest filled and the lowest empty state are means over any states that are degenerate with them. Those within 0.3 eV can differ, since a flatter band nearby can outweigh that state.", "The rest of the states lies in shells that aren't named, such as most elements' outer s, or in no orbital, as between the atoms. Most metals' empty p shells aren't projected on, so their neighbours' counts and shares take in part of that weight.", "The empty d shell of Sr is projected on for the shares, and not for the counts.", "The d shell of Sr is wide enough to take in part of the neighbours' states, so its weight in the filled states can be too high.", "These states are calculated without spin–orbit coupling, which would split Pb 6p.", "The remaining notes are on the crystal's structure and ground state.", "The gap in r²SCAN is typically 20 to 30% too narrow, by our tests."], "caution": "The crystal's structure or ground state is in some doubt; see the notes after the results.", "values": {"filled_shells": {"Pb 6s": {"electrons_per_atom": 1.8, "centre_eV": -5.47, "lower_mark_eV": -7.5, "upper_mark_eV": -0.8}, "Pb 6p": {"electrons_per_atom": 0.9, "centre_eV": -3.55, "lower_mark_eV": -4.7, "upper_mark_eV": -1.3}, "Ti 3d": {"electrons_per_atom": 2.0, "centre_eV": -3.66, "lower_mark_eV": -4.8, "upper_mark_eV": -2.0}, "O 2p": {"electrons_per_atom": 5.0, "centre_eV": -2.76, "lower_mark_eV": -4.6, "upper_mark_eV": -1.1}}, "shares_within_0.3_eV_of_the_valence_band_top_percent": {"O 2p": 69, "Pb 6s": 24, "Pb 6p": 4, "Ti 3d": 1, "Sr 4d": 1, "the rest": 2}, "shares_within_0.3_eV_of_the_conduction_band_bottom_percent": {"Ti 3d": 95, "O 2p": 4, "Sr 4d": 1, "the rest": 1}, "shares_of_the_highest_filled_state_percent": {"O 2p": 71, "Pb 6s": 24, "Pb 6p": 2, "Sr 4d": 1, "the rest": 2}, "shares_of_the_lowest_empty_state_percent": {"Ti 3d": 99}}, "structure": {"cell": {"a": 3.898, "b": 7.788, "c": 8.167}, "sites": [["Sr", "2a", 0, 0, 0], ["Pb", "2a", 0, 0, 0.4799], ["Ti", "4e", 0.5, 0.2538, 0.2508], ["O", "2b", 0.5, 0, 0.2912], ["O", "2b", 0.5, 0, 0.7766], ["O", "4d", 0, 0.2434, 0.2827], ["O", "4e", 0.5, 0.2338, 0.0321]], "relaxed_in": "r²SCAN", "starting_structure": "a calculated one, made by putting other elements into a structure from the Materials Project or the Crystallography Open Database and relaxing it with the learned potential PET-OMat"}, "ground_state": {"method": "r²SCAN", "program": "our DFT code", "energy_above_hull_meV_per_atom": 6, "magnetic_order": "none"}, "notes_on_the_results": {"notes": ["The remaining notes are on the crystal's structure and ground state.", "The crystal's relaxation moved far from the starting structure."]}, "run_times": {"this_property": ["Our DFT code, r²SCAN single point with density of states, 2 runs (10 atoms, 175 k-points, 1,400-point k-mesh for the density of states): 13 to 31 s each on 16 vCPUs.", "Of these, the runs added for the analysis of the shells (methods run: r²SCAN) used 3.5 vCPU-minutes.", "Of these, the runs added for the analysis of the band edges (methods run: r²SCAN) used 8.3 vCPU-minutes.", "A calculation may also rest on runs that weren't added for it."]}}